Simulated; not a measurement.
{"formula": "Ti12NiZn3", "space_group": "P4/mmm", "property": "electric field gradients and quadrupole couplings", "method": {"name": "r²SCAN", "program": "our DFT code", "known_error": "In our tests on 74 crystals, none a known magnet or with a U, 83 quadrupole couplings lay typically 10% from the measured ones, but small ones can be far off, and in four salts with nearly degenerate d orbitals Fe's Mössbauer splittings were mostly 1.6 to 3 times too large."}, "notes": ["The gradients are for atoms at rest. Vzz is the tensor's principal value of largest size. A coupling is the size of eQVzz/h, for the isotope's tabulated quadrupole moment Q (Stone, IAEA, INDC(NDS)-0833, 2021). A site's number counts its element's sites in the structure's order.", "The gradient at Ni is less sure than the known error says. In our repeats of gradients over 0.3 × 10²¹ V/m² that passed our other checks, our DFT code's and VASP's sizes differed by over a quarter at 17 of 48 sites of Ni and 12 of 44 of Ir, against 4% of all others.", "The remaining notes are on the crystal's structure and ground state.", "r²SCAN can give a metal moments that are too large, or that the real one lacks, and can choose the wrong order."], "caution": "Some of these results are doubtful; see the notes after them.", "values": {"sites": {"Ti1": {"Vzz_1e21_V_per_m2": 1.62, "asymmetry": 0.0, "isotope": "49Ti", "quadrupole_coupling_size_MHz": 9.69, "highest_NQR_line_MHz": 2.08}, "Ti2": {"Vzz_1e21_V_per_m2": -0.65, "asymmetry": 0.0, "isotope": "49Ti", "quadrupole_coupling_size_MHz": 3.91, "highest_NQR_line_MHz": 0.838}, "Ti3": {"Vzz_1e21_V_per_m2": -0.85, "asymmetry": 0.15, "isotope": "49Ti", "quadrupole_coupling_size_MHz": 5.07, "highest_NQR_line_MHz": 1.08}, "Ti4": {"Vzz_1e21_V_per_m2": 0.89, "asymmetry": 0.85, "isotope": "49Ti", "quadrupole_coupling_size_MHz": 5.29, "highest_NQR_line_MHz": 1.05}, "Ti5": {"Vzz_1e21_V_per_m2": -0.69, "asymmetry": 0.96, "isotope": "49Ti", "quadrupole_coupling_size_MHz": 4.11, "highest_NQR_line_MHz": 0.794}, "Ni": {"Vzz_1e21_V_per_m2": 0.35, "asymmetry": 0.0, "isotope": "61Ni", "quadrupole_coupling_size_MHz": 1.38, "highest_NQR_line_MHz": 0.692}, "Zn1": {"Vzz_1e21_V_per_m2": -0.17, "asymmetry": 0.0, "Vzz_axis": "along c", "isotope": "67Zn", "quadrupole_coupling_size_MHz": 0.488, "highest_NQR_line_MHz": 0.146}, "Zn2": {"Vzz_1e21_V_per_m2": 0.22, "asymmetry": 0.8, "Vzz_axis": "along c", "isotope": "67Zn", "quadrupole_coupling_size_MHz": 0.648, "highest_NQR_line_MHz": 0.177}}}, "structure": {"cell": {"a": 4.007, "c": 15.78}, "sites": [["Ti", "1a", 0, 0, 0], ["Ti", "1b", 0, 0, 0.5], ["Ti", "2g", 0, 0, 0.2463], ["Ti", "4i", 0, 0.5, 0.1191], ["Ti", "4i", 0, 0.5, 0.3737], ["Ni", "1c", 0.5, 0.5, 0], ["Zn", "1d", 0.5, 0.5, 0.5], ["Zn", "2h", 0.5, 0.5, 0.2468]], "relaxed_in": "r²SCAN", "starting_structure": "a calculated one from the Alexandria database"}, "ground_state": {"method": "r²SCAN", "program": "our DFT code", "energy_above_hull_meV_per_atom": 65, "magnetic_order": "ferrimagnetic", "kind_of_order_is_decided_in_this_method": false}, "notes_on_the_results": {"notes": ["At Ti1, Ti2, Ti3, Ti4, Ti5 and Ni, a coarser mesh of k-points may change the gradient by up to a quarter, or by 0.04 × 10²¹ V/m² where it is small.", "The gradients are those of the magnetic state, whose order, uneven filling of the orbitals or slight distortion can give a site a gradient or an asymmetry that the structure's symmetry forbids. Where it makes a site's atoms differ, the largest is given. Vzz runs from +0.64 to +0.89 at Ti4 and from −0.69 to +0.69 at Ti5. An NQR line leaves out the hyperfine field of that order, which would split it.", "Where the asymmetry is near 1, Vzz's sign and axis say little.", "The remaining notes are on the crystal's structure and ground state.", "The magnetic order is undecided, since the lowest states are too close to rank with confidence."]}, "run_times": {"this_property": ["Our DFT code, r²SCAN single point with electric field gradients, 2 runs (16 atoms, spin-polarised): 3.1 min (392 k-points) and 4.0 min (726 k-points) on 16 vCPUs (Intel Xeon)."]}}